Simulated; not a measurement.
{"formula": "Y2MnAl3", "space_group": "R-3m", "property": "magnetocrystalline anisotropy and orbital moments", "method": {"name": "r²SCAN with spin–orbit coupling, in the projected form, by second variation, summed by tetrahedra", "program": "dft", "known_error": "On 20 ferromagnetic metals in our tests, given their measured structures and orders, it had the measured easy direction for 16 and the anisotropy constant within a factor of two for 10, but another order can reverse its sign. r²SCAN has no unique form for spins that can tilt. On 60 random magnets with small cells, in the DFT code but with smearing, older PAW data and coarser k-meshes, the spin–orbit part in its multicollinear form, which we trust less, differed from the projected form's by a median of 21%, and had the other sign for 6. In the projected form, second variation came within 10% of self-consistent runs for 56 of the 58 of those that had both."}, "notes": ["The anisotropy is for 0 K, and includes the dipolar energy. We haven't tested the orbital moments against measurements.", "The remaining notes are on the crystal's structure and ground state.", "r²SCAN can give a metal moments that are too large, or that the real one lacks, and can choose the wrong order."], "values": {"anisotropy_constant_MJ_per_m3": -0.2, "anisotropy_energy_meV_per_magnetic_atom": -0.15, "easy_plane_at_right_angles_to": "c", "direction_is_clear_of_the_k_point_error": true, "field_that_turns_it_out_of_the_plane_T": 1.4, "spin_magnetisation_T": 0.35, "orbital_moments_μB": {"spins along c": {"Y": -0.002, "Mn": 0.003}, "spins along a": {"Y": 0.0, "Mn": 0.009}}}, "structure": {"cell": {"a": 5.599, "c": 13.337}, "sites": [["Y", "6c", 0, 0, 0.3745], ["Mn", "3a", 0, 0, 0], ["Al", "9d", 0.5, 0, 0.5]], "relaxed_in": "r²SCAN", "starting_structure": "a calculated one, made by putting other elements into a structure from the Materials Project or the Crystallography Open Database and relaxing it with the learned potential PET-OMat"}, "ground_state": {"method": "r²SCAN", "program": "dft", "energy_above_hull_meV_per_atom": 0, "magnetic_order": "ferromagnetic"}, "notes_on_the_results": {"notes": ["Spin–orbit coupling is added to the collinear state by second variation. In r²SCAN the spin moments within atomic spheres are Mn 3.74, Al −0.05 μB.", "The spins lie in the plane at right angles to c. Along c they cost 0.150 meV per magnetic atom more, so K = −0.200 MJ/m³, to within about 0.005 from the k-points and how they are summed.", "In meV per magnetic atom, the energy along a less that along c is made of −0.143 from spin–orbit coupling in second variation with smearing, −0.008 from removing the smearing and +0.001 from the dipolar fields between the atoms (without a sample's shape). Half the change in each element's spin–orbit energy is Y −0.060, Mn −0.087, Al +0.004. That splits what two elements cause together equally between them, and would add up to the first part if second order were exact.", "Orbital moments are means over a site's atoms, projected on orthogonalised (Löwdin) atomic orbitals, in second variation, and positive where parallel to the atom's spin.", "As a magnet it has no easy axis, and so no magnetic hardness.", "The dipolar part is summed over the spin density of the run without spin–orbit coupling. It leaves out each atom's field on itself, taking an atom to be all the points that lie nearest to it. With touching spheres as the atoms, it would be −0.002 meV per magnetic atom, in place of +0.001.", "In its projected form, r²SCAN sees the spin density only along the direction that is being tested, so a tilt of the spins away from that direction has no exchange field.", "The finest k-mesh has 2,744 points. The directions' energies are summed on it by tetrahedra, which have no smearing but converge more slowly with the k-mesh. The density, the spin and orbital moments and the elements' shares have a Gaussian smearing of 0.1 eV. The PAW data and the cutoff, of 528 eV, are the defaults of the DFT code."]}, "run_times": {"this_property": ["r²SCAN single point (6 atoms, 7×7×7 k-mesh, spin-polarised): 14 s on 4 vCPUs (Intel Xeon).", "NumPy and SciPy, dipolar sum over the spin density: 3 s on 4 vCPUs (Intel Xeon).", "r²SCAN single point with force-theorem magnetic anisotropy, continued from the converged state (6 atoms, 7×7×7 k-mesh, 14×14×14 k-mesh for the non-self-consistent bands, spin-polarised): 93 s on 4 vCPUs (Intel Xeon).", "Together these used 7.3 vCPU-minutes."]}}